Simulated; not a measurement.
{"formula": "Ir2CoSi", "space_group": "Cmcm", "property": "plasma frequency and Fermi velocity", "method": {"name": "r²SCAN", "program": "The DFT code and BoltzTraP2 26.3.1", "known_error": "In our tests on 28 metals, its plasma frequencies missed the measured ones by 13% in the median and were mostly too high, most of all in the magnets Fe and FeSn, at 1.7 and 2.6 times the measured."}, "notes": ["BoltzTraP2 interpolated the bands from 339 irreducible k-points. The sums over the Fermi surface are at 300 K, without spin–orbit coupling. The plasma frequency is Drude's, unscreened. All electrons are taken to have one mean free path λ, which isn't calculated. Correlations that make electrons heavier are left out.", "These are the figures of the magnetic order that is given, and can change much with that order.", "The remaining notes are on the crystal's structure and ground state.", "r²SCAN puts the magnetic metals Cr, Fe and Co too low in energy beside many of their compounds, so one that has been made can seem unstable, most of all where that element is among its competing phases.", "r²SCAN can give a metal moments that are too large, or that the real one lacks, and can choose the wrong order."], "caution": "The crystal's structure or ground state is in some doubt; see the notes after the results.", "structure": {"cell": {"a": 2.791, "b": 10.389, "c": 7.167}, "sites": [["Ir", "8f", 0, 0.1289, 0.0412], ["Co", "4c", 0, 0.4688, 0.25], ["Si", "4c", 0, 0.7599, 0.25]], "relaxed_in": "r²SCAN", "starting_structure": "a calculated one from the Alexandria database"}, "values": {"plasma_frequency_eV": 4.71, "rms_fermi_velocity_1e5_m_per_s": 4.61, "resistivity_times_mean_free_path_1e-16_ohm_m2": 11.4, "lowest_plasma_frequency_eV": 3.13, "highest_plasma_frequency_eV": 6.03, "resistivity_times_mean_free_path_along_best_axis_1e-16_ohm_m2": 6.59, "resistivity_times_mean_free_path_along_worst_axis_1e-16_ohm_m2": 24.9, "spin_polarisation_of_current_percent": 47}, "ground_state": {"method": "r²SCAN", "program": "dft", "energy_above_hull_meV_per_atom": 106, "magnetic_order": "ferromagnetic", "kind_of_order_is_decided_in_this_method": false}, "notes_on_the_results": {"notes": ["The plasma frequency is 6.03 eV along a, 4.51 along c and 3.13 along b, with a root mean square of 4.71.", "The resistivity times λ is 6.59 × 10⁻¹⁶ Ω m² along a, 14.2 along c and 24.9 along b, with a harmonic mean of 11.4.", "The mean plasma frequency is 4.04 eV for the majority spin and 2.41 eV for the minority spin, which add in squares. In these sums the two spins have 0.25 and 0.27 states per eV and atom, with root-mean-square velocities of 5.74 and 3.26 × 10⁵ m/s. With one relaxation time, the current's spin polarisation is 47%, in favour of the majority spin.", "The remaining notes are on the crystal's structure and ground state.", "The magnetic order is undecided, since the lowest states are too close to rank with confidence."]}, "run_times": {"this_property": ["r²SCAN single point with band energies, 3 runs (8 atoms, 864 k-points, spin-polarised): from 9 s (bands at 144 k-points) to 14 s (bands at 320 k-points) on 16 vCPUs (AMD EPYC), summing to 36 s.", "BoltzTraP2, band interpolation and Boltzmann transport, 2 runs (8 atoms): 11 s (15 bands, 339 irreducible k-points) and 12 s (14 bands, 144 irreducible k-points) on 4 vCPUs (Intel Xeon).", "Together these used 11 vCPU-minutes."]}}